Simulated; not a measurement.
{"formula": "MgPt2In3", "space_group": "Pmc2_1", "property": "relaxed structure and formation energy", "method": {"name": "r²SCAN", "program": "our DFT code", "known_error": "On alloys and other crystals with few anions or none in our tests, it missed measured formation enthalpies by 0.05 eV per atom and volumes by 1.5% on average. Its competing phases and elements may have used any of our builds. Put on one zero, their energies agreed within 0.13 meV per atom in nine of ten, but about one magnetic run in fifty ended in another state."}, "notes": ["The values with spin–orbit coupling rest on a further run, with no atom moved. All the others leave it out. In our tests on six compounds, our DFT code and VASP differed by 0.01 eV per atom on average in the coupling's effect on the formation energy.", "The hull is built from a list of measured and predicted phases of these elements, in the same method. Most of those were relaxed by a learned potential and then loosely by DFT, which in a few left the potential's cell as it was.", "In our tests the cohesive energies of 22 transition metals missed by 0.4 eV per atom on average, and a compound carries its elements' errors in proportion.", "The states at the Fermi level are averaged over about 0.1 eV.", "A label such as Pt1 counts that element's sites, in the structure's order.", "The formation energy is relative to hcp Mg, fcc Pt and tetragonal In.", "Our list of phases has no other structure of this formula, so none was compared."], "values": {"formation_energy_eV_per_atom": -0.577, "energy_above_hull_meV_per_atom": 78, "cohesive_energy_eV_per_atom": 3.95, "band_gap_eV": 0.0, "states_at_fermi_level_per_eV_per_atom": 0.25, "unenhanced_sommerfeld_coefficient_mJ_per_K2_per_mol_of_atoms": 0.59, "density_g_per_cm3": 10.55, "volume_Å3_per_atom": 19.91, "magnetic_order": "none", "formation_energy_with_spin_orbit_eV_per_atom": -0.551, "band_gap_with_spin_orbit_eV": 0.0, "states_at_fermi_level_with_spin_orbit_per_eV_per_atom": 0.25, "dimensions_of_bonding": 3, "is_polar": true, "nearest_neighbours_Å": {"Pt–In": 2.7, "Mg–Pt": 2.75}, "neighbours": {"Mg": "4 Pt (2 at 2.75 and 2 at 2.78 Å) and 5 In (2 at 3.14, 2 at 3.24 and 1 at 3.27 Å)", "Pt1": "8 In at 2.77 to 2.83 Å", "Pt2": "5 In (4 at 2.70 to 2.87 and 1 at 3.47 Å) and 4 Mg (2 at 2.75 and 2 at 2.78 Å)", "In1": "4 Pt (2 at 2.72, 1 at 2.78 and 1 at 2.79 Å), 6 In (2 at 3.11, 2 at 3.12 and 2 at 3.43 Å) and 1 Mg at 3.27 Å", "In2": "4 Pt (1 at 2.70, 2 at 2.77 and 1 at 2.87 Å), 3 In (2 at 3.12 and 1 at 3.16 Å) and 4 Mg (2 at 3.14 and 2 at 3.24 Å)", "In3": "5 Pt (2 at 2.81, 2 at 2.83 and 1 at 3.47 Å) and 5 In (2 at 3.11, 1 at 3.16 and 2 at 3.43 Å)"}, "shortest_distances_of_other_pairs_Å": {"Mg–Mg": 3.65, "Pt–Pt": 3.76}, "lowest_mixture_of_other_formulas": [{"formula": "MgPt3In5", "space_group": "C2/c", "share_of_atoms": 0.84, "formation_energy_eV_per_atom": -0.642, "structure_is_from": "Alexandria"}, {"formula": "Mg7Pt4In5", "space_group": "P-6m2", "share_of_atoms": 0.107, "formation_energy_eV_per_atom": -0.631, "structure_is_from": "our own calculations"}, {"formula": "MgPt", "space_group": "P4/mmm", "share_of_atoms": 0.053, "formation_energy_eV_per_atom": -0.912, "structure_is_by_analogy": true}], "energy_above_that_mixture_meV_per_atom": 78}, "structure": {"cell": {"a": 3.763, "b": 9.159, "c": 6.933}, "sites": [["Mg", "2a", 0, 0.0625, 0], ["Pt", "2a", 0, 0.4106, 0.2743], ["Pt", "2b", 0.5, 0.0918, 0.7129], ["In", "2a", 0, 0.3007, 0.6489], ["In", "2b", 0.5, 0.1913, 0.3202], ["In", "2b", 0.5, 0.415, 0.9735]], "relaxed_in": "r²SCAN", "before_relaxation": {"source": "a calculated one from the Alexandria database", "space_group": "Pmc2_1", "cell": {"a": 3.69, "b": 9.392, "c": 7.09}, "sites": [["Mg", "2a", 0, 0.0649, 0], ["Pt", "2a", 0, 0.4115, 0.2899], ["Pt", "2b", 0.5, 0.0867, 0.712], ["In", "2a", 0, 0.301, 0.662], ["In", "2b", 0.5, 0.1899, 0.3279], ["In", "2b", 0.5, 0.419, 0.991]]}}, "notes_on_the_results": {"notes": ["DFT reaches this structure both by itself and after a learned potential has taken the relaxation's first steps. No distortion of lower symmetry was looked for, except any that an order of spins or orbitals brings, so the crystal may be unstable against one.", "No lower state came from starting with parallel spins."]}, "run_times": {"relaxation_and_ground_state": ["The learned potential PET-MAD, first guess at the structure, which DFT may not use (12 atoms): 16 s on 4 vCPUs (AMD EPYC).", "Our DFT code, r²SCAN single point, 6 runs (12 atoms): from 19 s (40 k-points, spin-polarised) to 72 s (144 k-points, spin-polarised, light settings) on 4 vCPUs (Intel Xeon), summing to 4.5 min.", "Our DFT code, r²SCAN relaxation, 2 runs (12 atoms): 15 s (360 k-points, 5 steps) and 17 s (168 k-points, 9 steps) on 16 vCPUs (AMD EPYC).", "Our DFT code, r²SCAN relaxation (12 atoms, 60 k-points, 5 steps): 24 s on 4 vCPUs (Intel Xeon).", "Our DFT code, r²SCAN single point with band energies (12 atoms, 168 k-points, bands at 186 k-points): 28 s on 16 vCPUs (Intel Xeon).", "Our DFT code, r²SCAN single point with density of states (12 atoms, 108 k-points, 864-point k-mesh for the density of states): 11 s on 16 vCPUs (AMD EPYC).", "Our DFT code, r²SCAN+SOC single point with density of states (12 atoms, 108 k-points, 864-point k-mesh for the density of states): 35 s on 16 vCPUs (AMD EPYC).", "Together these used 49 vCPU-minutes."]}}